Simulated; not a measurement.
{"formula": "C6H12O4S", "space_group": "P2_1", "property": "band gap", "method": {"name": "HSE06, without phonons or spin–orbit coupling, but for the values that name the coupling", "program": "dft", "known_error": "In our tests on crystals of molecules or rare-gas atoms, HSE06's gap was 2 to 4.6 eV narrower than our G₀W₀'s and 3.8 narrower than one measured band gap, though 0.3 above one edge of absorption."}, "notes": ["Coordinates of k are in the reciprocal axes of the conventional cell."], "structure": {"cell": {"a": 4.646, "b": 8.053, "c": 9.609, "beta": 94.4}, "sites": [["C", "2a", 0.1712, 0, 0.3536], ["C", "2a", 0.1661, 0.9932, 0.0906], ["C", "2a", 0.2, 0.2783, 0.2391], ["C", "2a", 0.2471, 0.901, 0.2259], ["C", "2a", 0.2643, 0.4633, 0.2518], ["C", "2a", 0.3054, 0.1722, 0.3654], ["H", "2a", -0.0366, 0.2686, 0.2244], ["H", "2a", 0.0681, 0.5104, 0.9205], ["H", "2a", 0.064, 0.515, 0.6528], ["H", "2a", 0.0928, 0.8357, 0.4949], ["H", "2a", 0.1159, 0.7876, 0.2241], ["H", "2a", 0.1563, 0.5249, 0.161], ["H", "2a", 0.1697, 0.5115, 0.3449], ["H", "2a", 0.2318, 0.9214, 0.0021], ["H", "2a", 0.3816, 0.3055, 0.5364], ["H", "2a", 0.3552, 0.9924, 0.6492], ["H", "2a", 0.4348, 0.2402, 0.7695], ["H", "2a", 0.4586, 0.6631, 0.6281], ["O", "2a", 0.219, 0.2419, 0.4925], ["O", "2a", 0.2594, 0.9073, 0.4766], ["O", "2a", 0.4377, 1.0072, 0.7453], ["O", "2a", 0.4549, 0.36, 0.7579], ["S", "2a", 0.3418, 0.1932, 0.0825]], "relaxed_in": "r²SCAN+rVV10", "starting_structure": "a measured one from the Crystallography Open Database"}, "values": {"band_gap_eV": 5.31, "gap_type": "indirect", "valence_top_at": "zone-boundary point k = (0.5, 0, 0)", "conduction_bottom_at": "zone-boundary point k = (0, 0, 0.5)", "least_direct_gap_eV": 5.57, "least_direct_gap_at": "zone-boundary point k = (0, 0, 0.5)", "band_gap_with_spin_orbit_eV": 5.31}, "ground_state": {"method": "r²SCAN+rVV10", "program": "dft", "energy_above_hull_meV_per_atom": 159, "band_gap_eV": 4.26, "magnetic_order": "none"}, "notes_on_the_results": {"notes": ["Spin–orbit coupling doesn't change the gap in r²SCAN on this structure, and so is taken not to change HSE06's.", "The remaining notes are on the crystal's structure and ground state.", "Its volume ends 6% smaller than in the measured structure from which it began. The calculation leaves out thermal and zero-point expansion."]}, "run_times": {"this_property": ["HSE06 single point with band energies (46 atoms, 16 k-points, bands at 5 k-points): 36 s on 16 vCPUs (AMD EPYC).", "r²SCAN single point, 2 runs (46 atoms): 9 s (36 k-points) and 16 s (108 k-points) on 16 vCPUs (AMD EPYC).", "r²SCAN single point with band energies, 3 runs (46 atoms, 36 k-points): from 14 s (bands at 22 k-points) to 24 s (bands at 77 k-points) on 16 vCPUs (AMD EPYC), summing to 55 s.", "r²SCAN+SOC single point with band energies (46 atoms, 36 k-points, with a search for the band edges over many further k-points): 69 s on 16 vCPUs (AMD EPYC).", "Together these used 49 vCPU-minutes.", "Of these, the runs added for a study of the band edges with spin–orbit coupling (methods run: r²SCAN, r²SCAN+SOC) used 40 vCPU-minutes.", "A calculation may also rest on runs that weren't added for it."]}}